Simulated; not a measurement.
{"formula": "CoP3", "space_group": "Im-3", "property": "the paramagnet's gap, local moments and mass enhancement, from its d electrons' repulsion", "method": {"name": "DFT+DMFT, starting from the crystal as relaxed in r²SCAN", "program": "w2dynamics 1.1.5; Quantum ESPRESSO 7.5; TRIQS 4.0.2", "settings": {"double_counting": "fixed", "kelvin": 600, "anion_u": true}, "run_in": "r²SCAN+DMFT at 600 K with a fixed double counting", "by_quantity": ["band gap: r²SCAN+DMFT at 600 K with a fixed double counting, paramagnetic"], "in_general": "Dynamical mean-field theory solves open d shells' density–density repulsion by quantum Monte Carlo, without magnetic order, spin–orbit coupling or correlations between atoms. It starts from DFT, with a fixed U lowering anions' p levels. U is from linear response (±0.5 eV), and J 70% of the atom's. Gaps are mostly within 1 eV of measurement (Fe₂O₃'s is nearly doubled), γ within about threefold. Some Mott insulators stay metallic. Its bands are r²SCAN's, or PBEsol's if that loop fails, lets a d count run away or loses a high spin. In our tests its gaps on r²SCAN's and PBEsol's bands differed by up to about 0.8 eV, either way. On r²SCAN's its γ was lower in 9 of 10 metals, typically by 15%, and so further below measurement in 8. On r²SCAN's bands over a third of the high-spin oxides of Mn, Fe and Co didn't settle, and so got no values. On PBEsol's, the fluoride MnF₂'s gap is 2 to 4 eV too narrow. Quantum ESPRESSO gives the bands and U. TRIQS gives the orbitals and lattice sums, and w2dynamics the Monte Carlo, which TRIQS repeats. Our own scripts run the loop, fit the self-energy, and derive gaps, masses and γ.", "caveats": ["Hund's coupling, the double counting and the use of a U on anions were chosen here to suit measured gaps, masses and heat capacities, perhaps including this crystal's."]}, "notes": ["DFT+DMFT of the paramagnet at 600 K, by w2dynamics and TRIQS on Quantum ESPRESSO's r²SCAN bands without spin (with a GGA's pseudopotentials). The p levels are lowered by a fixed U, from linear response in other compounds: 2 eV on P. The d shells have U from linear response in PBEsol and J at 70% of the free atom's: 8.2 and 0.88 eV for Co. The double counting is fixed at the bands' own d counts, which holds the shells near those, in place of the density's feedback."], "caution": "Some of these results are doubtful; see the notes after them.", "values": {"paramagnet's_state_by_DMFT_(insulator_semimetal_bad_metal_damped_metal_or_Fermi_liquid)": "semimetal", "paramagnet's_gap_by_DMFT_in_eV": 0, "magnetic_ions'_share_of_the_states_at_the_poorer_edge_of_the_gap_by_DMFT_taken_as_0_if_there_is_no_gap_or_a_wide_band_sets_it_in_%": 0, "mass_enhancement_by_DMFT": null, "electronic_heat_capacity_coefficient_γ_by_DMFT_per_formula_unit_in_mJ/(mol_K²)": null, "paramagnet's_largest_lasting_local_moment_along_one_axis_by_DMFT_in_μB": 0, "largest_instantaneous_local_moment_along_one_axis_by_DMFT_in_μB": 1.28}, "structure": {"cell": {"a": 7.69}, "sites": [["Co", "8c", 0.25, 0.25, 0.25], ["P", "24g", 0, 0.1455, 0.3479]], "relaxed_in": "r²SCAN", "starting_structure": "a measured one from the Crystallography Open Database"}, "notes_on_the_results": {"notes": ["The paramagnet has no gap. Within a few kT of the Fermi level it has 0.04 states per eV per atom, against 0.04 in the bands. That is a semimetal, or a gap too narrow to survive at 600 K, so no mass is given. A gap under 0.2 eV counts as none here.", "Co's d shell holds 8.10 electrons with its share of the bonds (8.05 in the bands), and that number fluctuates by ±0.80. Electrons in each orbital, lowest level first: t₂g 1.85 × 2; t₂g 1.83; eg 1.29 × 2.", "Co's moment is 1.28 μB at any instant, as a root mean square along one axis, and 0.00 μB of that lasts rather than being screened. Independent electrons with these occupations would have 1.16 μB at any instant. Its d states peak at about −2.5 and +0.8 eV from the Fermi level. Peaks that lie over 1 eV away are rough, and may merge. A broad band may give none, though it holds many states. A lasting moment is the square root of the spin's correlation over an imaginary time of ħ/2kT. In a Fermi liquid it shrinks on cooling, and under about 0.15 μB it can't be told from zero."], "on_the_method": {"caveats": ["The paramagnet has no gap. Within a few kT of the Fermi level it has 0.04 states per eV per atom, against 0.04 in the bands. That is a semimetal, or a gap too narrow to survive at 600 K, so no mass is given."]}}, "run_times": {"this_calculation": ["Quantum ESPRESSO, DFPT@PBEsol linear-response Hubbard U with its ground state (16 atoms, 1 perturbed atom, coarse k- and q-meshes): 63 s on 16 vCPUs (AMD EPYC)."]}}